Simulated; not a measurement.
{"formula": "Ti8CO3", "space_group": "C2/m", "property": "optical response and colour of a metal", "method": {"name": "r²SCAN", "program": "dft", "known_error": "In our tests on 21 metals, its reflectance near 633 nm missed the measured one by 4 percentage points in the median, but by 19 to 28 in copper, TiN and AuAl₂, and in an earlier test by 38 in VN."}, "notes": ["The spectrum is that of independent particles, without local fields or spin–orbit coupling. The free electrons' damping isn't calculated, but taken as 0.1 eV. The transitions between bands are smeared by 0.1 eV, and their lifetimes, which would smooth peaks and dips, are left out.", "A reflectance is a flat surface's at normal incidence, and the colour is that of its mirror reflection in daylight. They and ε are means over polarisations. The film is free-standing and has that mean ε, and the sunlight is AM1.5G. The sphere is far smaller than the wavelength, and a value for a range is a mean over photon energy. The dip is the lowest clear local minimum from 390 to 750 nm, and its place is only rough.", "The lowest plasmon is taken as the first energy at which ε₁ rises through zero with an ε₂ under 2, or under 5 if that zero is sharp. The strongest peak of energy loss can lie far higher. Over 8 eV ε₁ often grazes zero, so the plasmon can be many eV wide, and another zero could have counted. Its energy hasn't been tested against measurement."], "structure": {"cell": {"a": 9.59, "b": 5.975, "c": 7.051, "beta": 132.84}, "sites": [["Ti", "4i", 0.1993, 0, 0.6673], ["Ti", "4i", 0.2938, 0, 0.329], ["Ti", "8j", 0.0455, 0.2475, 0.8346], ["C", "2a", 0, 0, 0], ["O", "2b", 0, 0.5, 0], ["O", "4f", 0.25, 0.25, 0.5]], "relaxed_in": "r²SCAN", "starting_structure": "a guess, made by putting other elements into another crystal's structure, and relaxing or resizing it with learned potentials"}, "values": {"unscreened_plasma_energy_of_free_electrons_eV": 2.8, "least_unscreened_plasma_energy_over_polarisations_eV": 2.38, "polarisation_of_plasmon_and_onset": "in the direction in which the crystal conducts best", "lowest_plasmon_eV": 17.66, "interband_onset_eV": null, "reflectance_percent": {"450 nm": 45, "550 nm": 49, "633 nm": 51, "650 nm": 52}, "permittivity_at_633_nm": {"ε1": 2.9, "ε2": 19}, "dip_in_reflectance": {"wavelength_nm": 430, "reflectance_percent": 44}, "interband_ε2": {"0.5 eV": 37, "0.75 eV": 29, "1 eV": 29, "1.25 eV": 26, "1.5 eV": 24, "2 eV": 18, "3 eV": 14, "5 eV": 7.2}, "colour_CIELAB": {"L*": 75, "a*": 0, "b*": 4, "C*": 4}, "sunlight_absorbed_by_an_opaque_piece_percent": 47, "daylight_through_a_10_nm_film_percent": 26, "width_of_hyperbolic_range_eV": 0.0, "absorption_of_a_small_sphere_in_water_um2_per_um3": {"400 to 700 nm": 15, "700 to 1350 nm": 4.9}, "mean_interband_ε2_from_800_to_2500_nm": 28}, "ground_state": {"method": "r²SCAN", "program": "dft", "energy_above_hull_meV_per_atom": 10, "magnetic_order": "none"}, "notes_on_the_results": {"notes": ["The free electrons' plasma energy is 2.80 eV (3.4 at 7° from a, 2.5 along b and 2.4 nearly perpendicular to the ab plane). The plasmon is given for light polarised in the direction in which the crystal conducts best. That polarisation's ε₁ first rises through zero at 2.56 eV, but with an ε₂ of 12 that is too damped to count as a plasmon. The lowest zero that is sharp, or has little loss, is the plasmon at 17.66 eV.", "For light polarised in the direction in which the crystal conducts best, the ε₂ of the transitions between bands is already over 1 at 0.3 eV, the lowest energy that is looked at, so no onset is given. A clear window, in which it stays under 1 just above the plasmon, is looked for only where the plasmon lies under 5 eV.", "At 633 nm, by axis, ε is −2.7 + 16i along a, 5.5 + 19i perpendicular to the ab plane and 6.0 + 20i along b. Depending on the polarisation, the reflectance runs from 50 to 54%, a contrast of 4 points.", "The absorption of a small sphere of it in water has no strong, clear peak between 0.5 and 5 eV, but rises to 74 μm² per μm³ by 5 eV. The sphere's plasmon needs ε₁ near −3.5 and a small ε₂.", "From 0.57 eV to 2.59 eV, ε₁ is negative for one polarisation and positive for another, and that is the widest of several such stretches. But to count as hyperbolic it has to be larger in size than ε₂ in both, and no such range is 0.05 eV wide. Within that stretch it comes nearest at 1.64 eV, where ε is −4.7 + 21i along a and 8.1 + 22i along b."]}, "run_times": {"this_property": ["r²SCAN single point with independent-particle optics (12 atoms, 420 k-points, 88 empty bands): 25 min on 16 vCPUs (AMD EPYC)."]}}